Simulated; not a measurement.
{"formula": "PdPtAl3", "space_group": "P3m1", "property": "orbital make-up of the electronic states", "method": {"name": "r²SCAN, with Löwdin's projections of the states", "program": "our DFT code", "known_error": "In our tests on 61 crystals, our DFT code and VASP agreed within 0.05 eV on a centre and 1 point on a share nine times in ten, but another choice of orbitals often changes a share by 10 to 60% of itself, and typically moves a centre by 0.1 eV, or by 0.3 for an early metal's d and 0.7 for a metal's p."}, "notes": ["Our DFT code projects the states on free atoms' orbitals, made orthogonal by Löwdin's method, and our own script averages over energy, so counts and shares are approximate.", "A shell's centre is the mean energy of the middle 80% of its filled states, over all its element's atoms, and its marks are the means around their 10% and 90% points. Its count includes its share of the bonds, so a formally empty shell has one too.", "Energies are from the Fermi level, and states are counted down to −12 eV, or −17 for Al 3p. A shell may have gaps between its marks, so its centre is a mean and needn't be a level. Weight in a distant band can pull a mark far out, and the centre too.", "Densities of states are of both spins, and are converged to about 5%, except beside narrow peaks and in dips. Those at the Fermi level are averaged over about 0.1 eV, so beside a steep edge they take in its tail.", "The rest of the states lies in shells that aren't named, such as most elements' outer s, or in no orbital, as between the atoms. Most metals' empty p shells aren't projected on, so their neighbours' counts and shares take in part of that weight.", "These states are calculated without spin–orbit coupling, which would split Pt 5d."], "values": {"filled_shells": {"Pd 4d": {"electrons_per_atom": 9.3, "centre_eV": -4.25, "lower_mark_eV": -6.2, "upper_mark_eV": -2.7}, "Pt 5d": {"electrons_per_atom": 9.0, "centre_eV": -4.57, "lower_mark_eV": -6.5, "upper_mark_eV": -2.6}, "Al 3p": {"electrons_per_atom": 2.1, "centre_eV": -4.03, "lower_mark_eV": -8.0, "upper_mark_eV": -0.8}}, "states_at_the_fermi_level_per_eV_per_atom": 0.17, "mean_states_per_eV_per_atom_in_ranges_from_the_fermi_level": {"−1.5 to 0 eV": 0.33, "−0.3 to 0 eV": 0.19, "0 to 0.3 eV": 0.17, "0 to 1.5 eV": 0.19}, "shares_at_the_fermi_level_percent": {"Al 3p": 58, "Pt 5d": 11, "Pd 4d": 10, "the rest": 21}, "states_at_the_fermi_level_per_eV_per_atom_of_its_element": {"Pd 4d": 0.084, "Pt 5d": 0.099, "Al 3p": 0.17}}, "structure": {"cell": {"a": 4.216, "c": 5.172}, "sites": [["Pd", "1a", 0, 0, 0], ["Pt", "1b", "1/3", "2/3", 0.3224], ["Al", "1a", 0, 0, 0.5152], ["Al", "1b", "1/3", "2/3", 0.808], ["Al", "1c", "2/3", "1/3", 0.1738]], "relaxed_in": "r²SCAN", "starting_structure": "a calculated one from the Open Quantum Materials Database"}, "ground_state": {"method": "r²SCAN", "program": "our DFT code", "energy_above_hull_meV_per_atom": 1, "magnetic_order": "none"}, "notes_on_the_results": {"notes": ["Within 1.5 eV of the Fermi level the density of states, per eV and atom and averaged over about 0.1 eV, is highest (0.47) at −1.15 eV. It stays above half of that from −2.23 to −0.38 eV, which reaches beyond those 1.5 eV. Within 1.5 eV of the Fermi level it is lowest (0.17) at +0.10 eV."]}, "run_times": {"this_property": ["Our DFT code, r²SCAN single point with density of states (5 atoms, 700 k-points, 4,212-point k-mesh for the density of states): 40 s on 4 vCPUs (AMD EPYC)."]}}